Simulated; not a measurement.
{"formula": "TeSe2", "space_group": "C2", "property": "lattice thermal conductivity", "of": {"temperature_K": 600}, "method": {"name": "the phonons' Boltzmann equation with three-phonon, four-phonon and isotope scattering, and wave-like tunnelling between branches, on forces from r²SCAN+rVV10", "program": "The DFT code, phono3py 4.13 and FourPhonon 1.3, with our own scripts for the force constants", "known_error": "In our test of r²SCAN+rVV10 near 300 K on 14 crystals of layers or chains, and none of molecules, it was typically a factor of 1.4 from the measured value, and mostly too high."}, "notes": ["Te and Se are ordered here on sites with like surroundings, over which a real sample may mix them at random. The conductivity is the ordered model's. Scattering by disorder is left out, so the disordered alloy's may be several times lower, above all where it mixes unlike masses.", "The conductivity is a mean over directions, for the perfect lattice as it is at 0 K, whether or not that survives to this temperature.", "The force constants were fitted to the forces in 252 randomly displaced supercells, with Born charges found by perturbation theory with r²SCAN.", "Across weak bonds the value is the least sure: in three layered crystals, other random supercells moved it by 11 to 24%, and the ratio of the best direction to the worst by up to 37%.", "The strongest bonds set the cubic forces' share, which says little of a loosely held atom.", "The carriers' medians are weighted by the heat that each mode carries, and that of the free path needn't be the product of the other two. These medians follow whichever modes still carry the heat, so more scattering can raise them.", "The carriers' speed along a direction is only its part that way, and the figures that name no direction are of the mean.", "Branches are counted from the lowest at each wavevector.", "The phonons' mesh has 5,610 wavevectors, and a listed mode's share of the heat is that of all its equivalent wavevectors together. The modes nearest Γ also stand for the longer waves that the mesh misses, so their shares, and those of the lowest frequencies, depend on the mesh.", "Tunnelling between branches is in the conductivity, and is left out of the shares of the heat and of the medians.", "Wavevectors q are in the reciprocal axes of the conventional cell.", "The values leave out spin–orbit coupling.", "The remaining notes are on the crystal's structure and ground state.", "Without spin–orbit coupling, a narrow gap in r²SCAN+rVV10 of a compound of Sb, Te, Hg or Tl can be too wide as well as too narrow."], "caution": "Some of these results are doubtful; see the notes after them.", "structure": {"cell": {"a": 7.596, "b": 4.258, "c": 5.346, "beta": 91.08}, "sites": [["Te", "2a", 0, 0, 0], ["Se", "4c", 0.1157, 0.6172, 0.6599]], "relaxed_in": "r²SCAN+rVV10", "starting_structure": "a calculated one from the Alexandria database"}, "values": {"conductivity_W_per_m_K": 1.0, "conductivity_by_axis_W_per_m_K": {"a": 0.52, "b": 0.75, "c": 1.8}, "isotopically_pure_conductivity_W_per_m_K": 1.0, "conductivity_in_100_nm_grains_W_per_m_K": 0.88, "conductivity_by_axis_within_one_100_nm_grain_W_per_m_K": {"a": 0.45, "b": 0.67, "c": 1.5}, "frequency_below_which_heat_is_carried_in_100_nm_grains_cm-1": {"50%": 37, "90%": 87}, "percent_of_heat_by_the_lowest_three_branches_in_100_nm_grains": 89, "lattice_thermal_diffusivity_mm2_per_s": 0.72, "isochoric_heat_capacity_MJ_per_m3_K": 1.43, "heat_carriers": {"median_free_path_nm": 8.6, "median_speed_km_per_s": 1.8, "median_lifetime_ps": 4.7, "percent_of_heat_capacity_that_carries_half_the_heat": 2.2}, "heat_carriers_along_the_best_direction": {"median_speed_km_per_s": 1.6, "median_lifetime_ps": 5.0, "percent_of_heat_capacity_that_carries_half_the_heat": 1.4}, "heat_carriers_along_the_worst_direction": {"median_speed_km_per_s": 0.94, "median_lifetime_ps": 4.6, "percent_of_heat_capacity_that_carries_half_the_heat": 1.3}, "frequency_below_which_heat_is_carried_cm-1": {"50%": 34, "90%": 66}, "percent_of_heat_by_frequency_cm-1": {"0 to 20": 22, "20 to 40": 40, "40 to 60": 26, "60 to 80": 3, "80 to 100": 2, "100 to 120": 5, "over 120": 2}, "percent_of_heat_by_branch": {"1": 31, "2": 31, "3": 28, "4": 2, "5": 4, "6": 2, "7 to 9": 1}, "modes_that_carry_the_most_heat": [{"branch": 3, "at": "q = (0, 0, 1/15)", "equivalent_wavevectors": 2, "frequency_cm-1": 15, "speed_km_per_s": 3.6, "lifetime_ps": 80, "percent_of_heat": 3.4}, {"branch": 2, "at": "q = (1/11, 0, 0)", "equivalent_wavevectors": 2, "frequency_cm-1": 7, "speed_km_per_s": 2.5, "lifetime_ps": 80, "percent_of_heat": 1.6}, {"branch": 2, "at": "q = (1/11, 1/17, 0)", "equivalent_wavevectors": 4, "frequency_cm-1": 11, "speed_km_per_s": 2.8, "lifetime_ps": 28, "percent_of_heat": 1.3}, {"branch": 3, "at": "q = (1/11, 1/17, 1/15)", "equivalent_wavevectors": 4, "frequency_cm-1": 23, "speed_km_per_s": 3.4, "lifetime_ps": 17, "percent_of_heat": 1.0}, {"branch": 3, "at": "q = (0, 1/17, 1/15)", "equivalent_wavevectors": 4, "frequency_cm-1": 22, "speed_km_per_s": 3.6, "lifetime_ps": 12, "percent_of_heat": 0.9}, {"branch": 3, "at": "q = (1/11, 0, −1/15)", "equivalent_wavevectors": 2, "frequency_cm-1": 19, "speed_km_per_s": 3.4, "lifetime_ps": 26, "percent_of_heat": 0.8}, {"branch": 2, "at": "q = (0, 1/17, 1/15)", "equivalent_wavevectors": 4, "frequency_cm-1": 12, "speed_km_per_s": 2.5, "lifetime_ps": 19, "percent_of_heat": 0.7}, {"branch": 3, "at": "q = (1/11, 0, 0)", "equivalent_wavevectors": 2, "frequency_cm-1": 9, "speed_km_per_s": 3.1, "lifetime_ps": 23, "percent_of_heat": 0.7}], "heat_capacity_weighted_anharmonic_linewidth_percent_of_frequency": 5.3, "that_linewidth_without_four_phonon_scattering_percent": 3.5, "cubic_forces_at_classical_thermal_displacements_percent_of_harmonic": 28, "four_phonon_percent_of_heat_carrying_phonons_scattering": 15, "tunnelling_percent_of_conductivity": 7}, "ground_state": {"method": "r²SCAN+rVV10", "program": "dft", "energy_above_hull_meV_per_atom": 0, "magnetic_order": "none"}, "notes_on_the_results": {"notes": ["The conductivity would be 19% higher without four-phonon scattering, and 1% lower in the relaxation-time approximation.", "Our own correction for the longest sound waves, which phono3py's mesh samples poorly, gives 6% of the conductivity.", "The grains' walls are taken to scatter every phonon. The conductivity in grains includes 0.07 W/(m K) of tunnelling, which was calculated again with the walls' scattering added to the modes' widths. The values by axis within one grain include tunnelling.", "Tunnelling isn't calculated again for the mean values without four-phonon scattering and with one isotope of each element, but is held at 0.07 W/(m K).", "By the fitted force constants, the lowest optical mode at Γ is 103 cm⁻¹, moving the atoms mostly along a, with 55% of its kinetic energy on Se and 45% on Te; and the lowest mode of the waves that double the cell, at the zone-boundary point q = (1, 0, 0), is 41 cm⁻¹, moving the atoms mostly along b, with 59% of its kinetic energy on Te and 41% on Se. A mode can be low because its atoms are heavy, so these shares needn't show which atom is held most loosely.", "At 600 K its phonons are strongly damped. Heat then also shifts their frequencies, which is left out, and can change the value by a third or more.", "A separate calculation of its harmonic spectrum, by frozen waves, found no imaginary mode at its own wavevectors.", "The remaining notes are on the crystal's structure and ground state.", "The crystal's relaxation began in space group P1 with 3 atoms in the primitive cell, and ended within 0.03 Å of the higher symmetry of space group C2."]}, "run_times": {"this_property": ["Drawing of randomly displaced supercells: 1 s on 4 vCPUs (Intel Xeon).", "r²SCAN+rVV10 single point, 256 runs: from 5 s (30 atoms, 2×2×2 k-mesh) to 76 s (30 atoms, 36 k-points) on 16 vCPUs, summing to 95 min.", "r²SCAN DFPT permittivity and Born charges with their ground state (3 atoms, 252 k-points, 1,024-point k-mesh for the density and further k-points of its own for the field's response): 31 s on 16 vCPUs (AMD EPYC).", "phono3py and FourPhonon, phonon Boltzmann transport with three-phonon scattering and randomly sampled four-phonon processes, after a fit of force constants to given forces (3 atoms, 5,610 three-phonon q-points): 20 min on 16 vCPUs (AMD EPYC).", "Together these used 31 vCPU-hours."]}}